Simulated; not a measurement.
{"formula": "VRu3P2", "space_group": "Pmc2_1", "property": "altermagnetism and spin splitting", "method": {"name": "r²SCAN", "program": "The DFT code and BoltzTraP2 26.3.1", "known_error": "Its classing of a given order agreed with a second analysis for all 137 antiferromagnets in our tests, and r²SCAN overstated the largest splitting by 40% in the one metal that we set against photoemission (Yang et al., arXiv:2405.12575)."}, "notes": ["In the calculated order, spins are opposed in all of the V–V pairs at 3.27 Å and in none at 3.79 Å. The real crystal's pattern can be another.", "The remaining notes are on the crystal's structure and ground state.", "r²SCAN can give a metal moments that are too large, or that the real one lacks, and can choose the wrong order."], "values": {"is_altermagnet": true, "largest_spin_moment_within_a_sphere_μB": 1.4, "wave_type": "d", "mean_splitting_in_the_top_1_eV_of_filled_states_eV": 0.029, "mean_splitting_in_the_bottom_1_eV_of_empty_states_eV": 0.034, "largest_splitting_in_those_filled_states_eV": 0.265, "largest_spin_polarisation_of_a_current_percent": 11, "is_clearly_below_other_sorts_of_order": null, "best_other_order_less_best_altermagnet_meV_per_magnetic_atom": 12}, "structure": {"cell": {"a": 3.795, "b": 6.778, "c": 6.113}, "sites": [["V", "2a", 0, 0.0857, 0], ["Ru", "2a", 0, 0.3188, 0.3756], ["Ru", "2b", 0.5, 0.1878, 0.6694], ["Ru", "2b", 0.5, 0.4057, 0.0533], ["P", "2a", 0, 0.3684, 0.7546], ["P", "2b", 0.5, 0.1324, 0.2863]], "relaxed_in": "r²SCAN", "starting_structure": "a calculated one from the Alexandria database"}, "ground_state": {"method": "r²SCAN", "program": "dft", "energy_above_hull_meV_per_atom": 0, "magnetic_order": "antiferromagnetic"}, "notes_on_the_results": {"notes": ["It is an altermagnet, of d-wave type. No translation or inversion takes one spin's atoms to the other's, but a twofold screw rotation does. So the two spins' bands are split, with a sign that changes across two surfaces through Γ. Of the orders that were searched, the best that isn't an altermagnet lies 12 meV per V higher. That compares the best order of each sort on the structure and k-points of the search's rougher runs, and so leaves out what each gains by relaxing. An order that alternates from cell to cell is no altermagnet. For each of the 7 distinct ways to double the cell, the one that is most like this order was also run, with no atom moved from this order's own relaxed structure. The lowest of those, which alternates across the (001) planes, lies 14 meV per V higher. The energy that is given for the best other order counts the lowest of the doubled cells too.", "The splittings leave out spin–orbit coupling, and are between each band and the same band of the other spin at its k-point. A mean splitting is over a mesh of 1,009 k-points that is skewed to keep off the planes where symmetry allows no splitting. The largest splitting found in the top 1 eV of the filled states is 0.27 eV, between −0.79 and −0.53 eV from the Fermi level, at a point near k = (0, 0.26, 0.23). Bands are paired in order of energy, which understates a splitting where they cross. By BoltzTraP2, at 300 K and with one relaxation time for both spins, a current is polarised by up to 11%, one way roughly along [0 2 3] and the other way roughly along [0 2 −3]. Here k is in the reciprocal axes of the conventional cell."]}, "run_times": {"this_property": ["r²SCAN single point with band energies (12 atoms, 540 k-points, bands at 504 k-points, spin-polarised): 61 s on 16 vCPUs (AMD EPYC).", "BoltzTraP2, band interpolation and Boltzmann transport for one spin (12 atoms, 8 bands, 365 irreducible k-points): 8 s on 16 vCPUs (AMD EPYC).", "r²SCAN single point, 8 runs (spin-polarised): from 18 s (12 atoms, 256 k-points) to 42 s (24 atoms, 128 k-points) on 16 vCPUs, summing to 4.4 min.", "Together these used 89 vCPU-minutes."]}}